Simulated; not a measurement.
{"formula": "U2Ti", "space_group": "P6/mmm", "property": "surface energy and work function", "of": {"face": "(1 0 -1 0)", "termination": "U, with Ti at 1.37 Å beneath it as cut"}, "method": {"name": "r²SCAN on a slab", "program": "dft", "known_error": "In our r²SCAN tests, work functions were 0.2 eV too low on average and up to 0.7 (37 faces of 16 crystals), and five elements' mean surface energies within 21% of measurement; compounds' are untested."}, "notes": ["The slab has no spin, so any moment that U would take up at the face is left out.", "The surface stress is rough: in our test on one face of a metal, it went from 0.8 to 1.9 N/m with the mesh and the thickness.", "The cut breaks 30.2 U–Ti (3.08 Å) and 15.1 U–U (2.74 Å) bonds per nm², for the two new faces together.", "The slab is bare and stoichiometric. A learned potential (PET-OMat) chose its cut and starting positions, from which r²SCAN relaxed it. A reconstruction may have been missed, and no other thickness was tried.", "The values leave out spin–orbit coupling.", "The remaining notes are on the crystal's structure and ground state.", "DFT can miss strong correlation in the 5f bands of uranium, so the real states at the Fermi level may be quite different."], "caution": "Some of these results are doubtful; see the notes after them.", "values": {"surface_energy_J_per_m2": 2.57, "work_function_eV": 3.19, "tensile_surface_stress_averaged_over_directions_N_per_m": 1.6, "outer_atoms_move_out_from_slab_middle_A": {"U": -0.2}}, "structure": {"cell": {"a": 4.749, "c": 2.784}, "sites": [["U", "2c", "1/3", "2/3", 0], ["Ti", "1b", 0, 0, 0.5]], "relaxed_in": "r²SCAN", "starting_structure": "a measured one from the Crystallography Open Database", "slab": {"atoms": 12, "thickness_A": 16.5, "surface_cell": {"a": 2.78, "b": 4.75, "gamma": 90.0}}}, "ground_state": {"method": "r²SCAN", "program": "dft", "energy_above_hull_meV_per_atom": 0, "magnetic_order": "none"}, "notes_on_the_results": {"notes": ["Those differ slightly, which adds to the error of any difference between the runs, and can by itself fail a check.", "Another cut of this face gives 2.38 J/m².", "The remaining notes are on the crystal's structure and ground state.", "Its volume ends 5% smaller than in the measured structure from which it began, which is beyond the usual error."]}, "run_times": {"this_property": ["The learned potential PET-OMat, first guess at the structure, which DFT may not use (3 atoms): 7 s on 4 vCPUs (Intel Xeon).", "The learned potential PET-OMat, screening and relaxations of candidate slabs, 3 runs (at most 112 atoms): from 20 s (1 face) to 72 s (11 faces) on 16 vCPUs (AMD EPYC), summing to 1.9 min.", "r²SCAN relaxation in a fixed cell (21 atoms, 64 k-points, cell with vacuum, 6 steps): 9.4 min on 4 vCPUs (AMD EPYC 9R45).", "r²SCAN relaxation in a fixed cell (36 atoms, 40 k-points, cell with vacuum, 5 steps): 14 min on 16 vCPUs (Intel Xeon).", "r²SCAN single point, 3 runs: from 19 s (6 atoms, 2,016 k-points) to 3.7 min (36 atoms, 84 k-points, cell with vacuum) on 16 vCPUs (AMD EPYC), summing to 6.7 min.", "r²SCAN single point (3 atoms, 4,176 k-points): 1.9 min on 4 vCPUs (Intel Xeon Platinum 8488C).", "r²SCAN relaxation in a fixed cell, 3 runs (cell with vacuum): from 18 s (12 atoms, 104 k-points, 4 steps) to 53 s (24 atoms, 52 k-points, 4 steps) on 16 vCPUs (AMD EPYC), summing to 97 s.", "r²SCAN single point, 3 runs: from 17 s (6 atoms, 1,920 k-points) to 51 s (24 atoms, 120 k-points, cell with vacuum) on 16 vCPUs (AMD EPYC), summing to 89 s.", "r²SCAN single point, 3 runs: from 13 s (3 atoms, 3,456 k-points) to 64 s (18 atoms, 144 k-points, cell with vacuum) on 4 vCPUs (AMD EPYC), summing to 2.1 min.", "Together these used 7.7 vCPU-hours.", "These runs were for 5 cuts of its faces together."]}}